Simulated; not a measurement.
{"formula": "PdCu3Zn4", "space_group": "P4/mmm", "property": "plasma frequency and Fermi velocity", "method": {"name": "r²SCAN", "program": "The DFT code and BoltzTraP2 26.3.1", "known_error": "In our tests on 28 metals, its plasma frequencies missed the measured ones by 13% in the median and were mostly too high, most of all in the magnets Fe and FeSn, at 1.7 and 2.6 times the measured."}, "notes": ["BoltzTraP2 interpolated the bands from 2992 irreducible k-points. The sums over the Fermi surface are at 300 K, without spin–orbit coupling. The plasma frequency is Drude's, unscreened. All electrons are taken to have one mean free path λ, which isn't calculated. Correlations that make electrons heavier are left out."], "caution": "The crystal's structure or ground state is in some doubt; see the notes after the results.", "values": {"plasma_frequency_eV": 8.59, "rms_fermi_velocity_1e5_m_per_s": 11.6, "resistivity_times_mean_free_path_1e-16_ohm_m2": 7.87, "lowest_plasma_frequency_eV": 8.36, "highest_plasma_frequency_eV": 8.7, "resistivity_times_mean_free_path_along_best_axis_1e-16_ohm_m2": 7.65, "resistivity_times_mean_free_path_along_worst_axis_1e-16_ohm_m2": 8.35}, "structure": {"cell": {"a": 4.14, "c": 6.012}, "sites": [["Pd", "1a", 0, 0, 0], ["Cu", "1b", 0, 0, 0.5], ["Cu", "1c", 0.5, 0.5, 0], ["Cu", "1d", 0.5, 0.5, 0.5], ["Zn", "4i", 0, 0.5, 0.2578]], "relaxed_in": "r²SCAN", "starting_structure": "a calculated one from the Alexandria database"}, "ground_state": {"method": "r²SCAN", "program": "dft", "energy_above_hull_meV_per_atom": 15, "magnetic_order": "none"}, "notes_on_the_results": {"notes": ["The plasma frequency is 8.70 eV in the ab plane and 8.36 along c, with a root mean square of 8.59. On their own k-mesh, these sums have 0.27 states per eV and atom at the Fermi level.", "The resistivity times λ is 7.65 × 10⁻¹⁶ Ω m² in the ab plane and 8.35 along c, with a harmonic mean of 7.87.", "The remaining notes are on the crystal's structure and ground state.", "The crystal's relaxation moved far from the starting structure.", "The crystal's relaxation began in space group Pmma with 16 atoms in the primitive cell, and ended within 0.03 Å of the higher symmetry of space group P4/mmm."]}, "run_times": {"this_property": ["r²SCAN single point with band energies, 2 runs (8 atoms, 490 k-points): 20 s (bands at 189 k-points) and 28 s (bands at 84 k-points) on 4 vCPUs (Intel Xeon).", "r²SCAN single point with band energies, 9 runs (8 atoms, 490 k-points): from 10 s (bands at 468 k-points) to 24 s (bands at 1,152 k-points) on 16 vCPUs, summing to 2.5 min.", "BoltzTraP2, band interpolation and Boltzmann transport, 5 runs (8 atoms, 6 bands): from 10 s (84 irreducible k-points) to 65 s (2,992 irreducible k-points) on 4 vCPUs (Intel Xeon), summing to 1.9 min.", "Together these used 51 vCPU-minutes."]}}